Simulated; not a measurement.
{"formula": "ZnC2S2O6F6", "space_group": "R-3", "property": "Seebeck coefficient against doping and temperature", "of": {"carriers": "holes"}, "method": {"name": "Boltzmann equation at a constant relaxation time, on HSE06's bands with spin–orbit coupling, as our own script fitted them to its levels and r²SCAN's", "program": "The DFT code and BoltzTraP2 26.3.1", "known_error": "In our only tests with gaps over 1 eV in r²SCAN, on three oxides and TiCoSb, whose gaps reach 2.2 eV, it fell short of all 14 measured coefficients, typically by a third. Our checks add no k-points between the lines that a note describes, so a value can occasionally be off by several times what they show, above all where many bands cross near an edge, as in a supercell."}, "notes": ["Each mass is that of one parabolic band with as many holes and the same conductivity or Seebeck coefficient.", "While one sign of carrier conducts, the coefficient depends on how the relaxation time changes with energy, and not on its length. The second set of values has scattering in proportion to the density of states, which in doped crystals missed measurements by more, nearly always falling short, and sometimes had the wrong sign.", "Doping only moves the Fermi level in the static crystal's bands, which is crude at 10²¹ per cm³. Phonon drag and polarons are left out, and whether the crystal can be so doped or so heated isn't calculated.", "The remaining notes are on the crystal's structure and ground state.", "The gap in r²SCAN+rVV10 is typically 20 to 30% too narrow, by our tests."], "caution": "Some of these results are doubtful; see the notes after them.", "structure": {"cell": {"a": 4.868, "c": 30.664}, "sites": [["Zn", "3a", 0, 0, 0], ["C", "6c", 0, 0, 0.2212], ["S", "6c", 0, 0, 0.2814], ["O", "18f", 0.0311, 0.39, 0.3738], ["F", "18f", 0.0212, 0.2675, 0.2068]], "relaxed_in": "r²SCAN+rVV10", "starting_structure": "a calculated one from the Materials Cloud three-dimensional crystals database, as copied in the data set Massive Atomic Diversity"}, "values": {"net_doping_per_cm3": [1e+18, 1e+19, 1e+20, 1e+21], "seebeck_coefficient_microvolt_per_K": {"300 K": [750, 552, 353, 152], "600 K": [794, 595, 397, 196], "900 K": [819, 621, 422, 222]}, "seebeck_coefficient_with_scattering_by_density_of_states_microvolt_per_K": {"300 K": [776, 578, 380, 187], "600 K": [822, 624, 425, 222], "900 K": [833, 634, 435, 231]}, "seebeck_coefficient_by_axis_microvolt_per_K": {"a": {"300 K": [750, 552, 353, 152], "600 K": [794, 595, 396, 195], "900 K": [818, 619, 421, 220]}, "c": {"300 K": [null, null, null, null], "600 K": [null, null, null, null], "900 K": [null, null, null, null]}}, "conductivity_over_relaxation_time_1e18_per_ohm_m_s": {"300 K": [0.0088, 0.088, 0.88, 8.2], "600 K": [0.0077, 0.077, 0.77, 7.4], "900 K": [0.0071, 0.071, 0.71, 6.9]}, "conductivity_over_relaxation_time_by_axis_1e18_per_ohm_m_s": {"a": {"300 K": [0.013, 0.13, 1.3, 12], "600 K": [0.012, 0.12, 1.2, 11], "900 K": [0.011, 0.11, 1.1, 10]}, "c": {"300 K": [null, null, null, null], "600 K": [null, null, null, null], "900 K": [null, null, null, null]}}, "fermi_level_below_the_valence_band_top_eV": {"300 K": [-0.18, -0.12, -0.06, 0.01], "600 K": [-0.39, -0.27, -0.15, -0.02], "900 K": [-0.61, -0.43, -0.25, -0.06]}, "conductivity_mass_in_electron_masses": {"300 K": [3.2, 3.2, 3.2, 3.4], "600 K": [3.6, 3.6, 3.7, 3.8], "900 K": [4.0, 4.0, 4.0, 4.1]}, "seebeck_mass_in_electron_masses": {"300 K": [7.3, 7.3, 7.2, 6.2], "600 K": [5.1, 5.1, 5.1, 4.6], "900 K": [4.2, 4.2, 4.1, 3.9]}, "highest_power_factor_over_relaxation_time_1e10_W_per_m_K2_s": {"300 K": 20, "600 K": 28, "900 K": 34}, "doping_at_that_power_factor_per_cm3": {"300 K": 7e+20, "600 K": 1e+21, "900 K": 1e+21}, "seebeck_coefficient_at_that_power_factor_microvolt_per_K": {"300 K": 182, "600 K": 196, "900 K": 222}, "gap_of_these_bands_eV": 8.14}, "ground_state": {"method": "r²SCAN+rVV10", "program": "dft", "energy_above_hull_meV_per_atom": 127, "magnetic_order": "none"}, "notes_on_the_results": {"notes": ["The bands are r²SCAN's, corrected by a fit to HSE06's own levels at 35 k-points. Near the edges the fit misses a point that is left out of it by about 1 meV, on average.", "The bands have a gap of 8.14 eV, against a gap of 6.73 eV in r²SCAN with spin–orbit coupling.", "Within 0.3 eV of their top, the valence bands have maxima at the zone-boundary point k = (0, 0.5, 1) (3 valleys) and at a point near k = (0.33, 0.33, 0) (2 valleys, 0.12 eV lower). Here k is in the reciprocal axes of the conventional cell. Valleys with a barrier of under 15 meV between them count as one. Where two bands cross, the interpolation can make the crossing look like a valley.", "The sums count the calculated bands' states within 1.2 eV of the band edges, with BoltzTraP2's limit on the Fermi function's argument (fd._FD_XMAX) set to 60. For the second set, our script finds the mean squared velocity at each energy in bins of 0.005 meV, on up to eight randomly shifted k-meshes.", "BoltzTraP2 interpolated the bands from 994 k-points that symmetry leaves distinct, and misses further points near the edges by about 1 meV. The crystal's lattice planes lie up to 10.2 Å apart, so each k-point near a band edge was put on a line of 16 across the zone, at right angles to those planes. As a check, the sums were repeated with lines of half as many, and with a Fourier series that is smoother from one line to the next, each time with other random shifts. That changes the given tables of Seebeck coefficients and conductivities by 4% or less, with a coefficient's size taken as at least 86 μV/K and at most 500. The values along an axis are null wherever it conducts under 2% as well as the best, since the fit's errors of a few meV can exceed the bands' own dispersion along it.", "The values without an axis are for grains of all orientations side by side. It can conduct under 5% as well along c as it does at best, so the coefficient there is of little use.", "The highest power factor is sought among the dopings of 10¹⁷ to 10²¹ per cm³ that give the coefficient the carriers' own sign, and leave the Fermi level within 0.5 eV of the gap. At 600 and 900 K it is still rising at one of those limits."]}, "run_times": {"this_property": ["r²SCAN single point (17 atoms, 49 k-points): 6 s on 4 vCPUs (AMD EPYC).", "r²SCAN single point (17 atoms, 242 k-points): 7 s on 16 vCPUs (AMD EPYC).", "r²SCAN single point with band energies (17 atoms, 49 k-points, bands at 69 k-points): 8 s on 16 vCPUs (AMD EPYC).", "r²SCAN single point with band energies (17 atoms, 49 k-points, bands at 10 k-points): 4 s on 4 vCPUs (AMD EPYC).", "r²SCAN+SOC single point with band energies, 5 runs (17 atoms, 49 k-points): from 6 s (bands at 5 k-points) to 31 s (bands at 111 k-points) on 16 vCPUs (AMD EPYC), summing to 91 s.", "Gaussian-process model of a hybrid's correction to the bands, 3 runs: 1 to 2 s each on 4 vCPUs (AMD EPYC), summing to 5 s.", "HSE06+SOC single point with band energies, 2 runs (17 atoms, 25 k-points, light settings): 1.7 min (bands at 12 k-points) and 1.9 min (bands at 18 k-points) on 16 vCPUs (AMD EPYC).", "r²SCAN+SOC single point with band energies, 6 runs (17 atoms, 49 k-points): from 52 s to 81 s (both of those: bands at 129 k-points) on 16 vCPUs (Intel Xeon), summing to 6.6 min.", "BoltzTraP2, band interpolation and Boltzmann transport, 3 runs (17 atoms, 6 bands): from 11 s (498 irreducible k-points) to 22 s (994 irreducible k-points) on 4 vCPUs (AMD EPYC), summing to 50 s.", "BoltzTraP2, band interpolation and search for valleys (17 atoms, 6 bands, 222 irreducible k-points): 3 s on 4 vCPUs (AMD EPYC).", "Together these used 3.3 vCPU-hours."]}}